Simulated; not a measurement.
{"formula": "K2NaNpSe4", "space_group": "P2/m", "property": "refractive index and optical absorption", "method": {"name": "r²SCAN+rVV10 by independent particles, moved to HSE06's gap, without excitons, local fields, phonons or spin–orbit coupling", "program": "dft", "known_error": "We have no test on magnets, and in our tests on 54 other crystals with direct gaps over 1.2 eV, it missed the refractive index measured below the gap by 3% on average."}, "notes": ["In a magnet one shift for all transitions is crude, and those within an ion's own shell, which colour many such crystals, are missing. With Np, spin–orbit coupling could lower the edge by anything from almost nothing to about 1.2 eV, and no value from this spectrum is corrected for that. If p, d or f levels of Np form a band edge, spin–orbit coupling mixes them, which can brighten a weak or forbidden transition, though not one that parity forbids, and can shrink the spread between polarisations. r²SCAN+rVV10 misplaces the f levels of Np, so the transitions from or to them are unreliable.", "Spin–orbit coupling, which is left out, splits a partly filled f shell, and may change the gap and this spectrum markedly.", "The onsets share the error of HSE06's gap. We have no test on such magnets, and in our tests on four magnetic dioxides of actinides HSE06 missed the measured gap by 0.3 eV on average.", "The remaining notes are on the crystal's structure and ground state.", "A partly filled 5f shell has several states in r²SCAN, and a calculation can end in one that is up to 0.1 eV per atom above the lowest, with another gap and another ranking of the magnetic orders.", "The ground state's moments on neptunium are the spins alone, without the orbital moments that spin–orbit coupling brings. The real moments on neptunium, and their order, may be quite different, or they may vanish.", "r²SCAN puts the filled 5f levels of neptunium too high and the empty ones too low, so the real gap may be much wider than r²SCAN's.", "r²SCAN+rVV10 can choose the wrong magnetic order, or give one to a crystal that really has none."], "structure": {"cell": {"a": 7.261, "b": 4.26, "c": 7.841, "beta": 107.74}, "sites": [["K", "1a", 0, 0, 0], ["K", "1e", 0.5, 0.5, 0], ["Na", "1f", 0, 0.5, 0.5], ["Np", "1g", 0.5, 0, 0.5], ["Se", "2m", 0.2669, 0, 0.7042], ["Se", "2n", 0.2805, 0.5, 0.2942]], "relaxed_in": "r²SCAN+rVV10", "starting_structure": "a calculated one from the Alexandria database"}, "values": {"refractive_index_at_long_wavelengths": 2.6, "electronic_permittivity": 6.78, "refractive_index_at_589_nm": 2.37, "refractive_index_at_589_nm_by_polarisation": {"at 48° from a": 2.18, "along b": 2.23, "at 30° from c": 2.67}, "birefringence_at_long_wavelengths": 0.506, "birefringence_at_589_nm": 0.489, "abbe_number": null, "onset_of_direct_absorption_at_1_per_μm_eV": 1.17, "onset_above_band_gap_eV": 0.24, "onset_of_direct_absorption_at_10_per_μm_eV": 1.39, "direct_absorption_at_589_nm_per_μm": 9.6, "efficiency_of_an_ideal_solar_cell_0.5_μm_thick_by_direct_absorption_percent": 25.0}, "ground_state": {"method": "r²SCAN+rVV10", "program": "dft", "energy_above_hull_meV_per_atom": 61, "magnetic_order": "antiferromagnetic"}, "notes_on_the_results": {"notes": ["Every transition is moved up by 0.33 eV, which makes the least direct gap 1.07 eV, as in HSE06. The band gap in HSE06 is 0.93 eV, and without phonons nothing is absorbed between the two.", "The transition across r²SCAN+rVV10's least direct gap is forbidden or nearly so: its Kane energy 2|p|²/m is under 0.01 eV. The first transition at that point whose mean Kane energy is 1 eV or more lies 1.65 eV higher.", "Some polarisation reaches 1 per μm at 1.09 eV, and at 1.44 eV all of them do, a spread of 0.34 eV. The first polarisation lies at 24° from c and the last at 34° from a, 83° apart.", "Up to 8 eV, the mean ε₂, smoothed by 0.1 eV, has peaks of 5.3 at 1.5 eV, 5.7 at 3.2 eV and 4.7 at 5.3 eV.", "Light of 589 nm lies above the direct gap, so the index there is the real part of a complex one, which we haven't tested and which can change fast with the wavelength. The mean index doesn't rise from 656 nm to 486, where it is 2.43 and 2.30, so it has no Abbe number.", "Sunlight (AM1.5G) offers 51.6 mA/cm² above the band gap of 0.93 eV, of which a film 500 nm thick on a mirror, with no reflection at its front, absorbs 42.4 by direct transitions. With only the radiative loss of a perfect absorber with that gap, a film's efficiency would be 25.0%."]}, "run_times": {"this_property": ["HSE06 single point with band energies, 2 runs (16 atoms, 18 k-points, bands at 8 k-points, spin-polarised): 16 to 35 min each on 16 vCPUs (Intel Xeon).", "PBEsol+U single point, 6 runs (16 atoms, 6 k-points, spin-polarised): 21 to 47 s each on 4 vCPUs (Intel Xeon), summing to 3.6 min.", "PBEsol+U search for the lowest filling of the orbitals (16 atoms, 6 k-points, spin-polarised, light settings): 1.7 min on 4 vCPUs (Intel Xeon).", "r²SCAN+rVV10 single point with independent-particle optics, 2 runs (16 atoms, 84 k-points, spin-polarised): 3.9 min (1 k-point for the optics, 50 empty bands) and 27 min (106 empty bands, k·p interpolation between the k-points) on 16 vCPUs (Intel Xeon).", "Together these used 22 vCPU-hours."]}}